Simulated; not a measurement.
{"formula": "BaBiO2I", "space_group": "Cmcm", "property": "lattice thermal conductivity", "of": {"temperature_K": 600}, "method": {"name": "the phonons' Boltzmann equation with three-phonon, four-phonon and isotope scattering, and wave-like tunnelling between branches, on forces from r²SCAN", "program": "The DFT code, phono3py 4.13 and FourPhonon 1.3, with our own scripts for the force constants", "known_error": "In our test of r²SCAN near 300 K on 7 crystals with such strongly damped phonons, it was typically a factor of 1.4 from the measured value, and mostly too low."}, "notes": ["The conductivity is a mean over directions, for the perfect lattice as it is at 0 K, whether or not that survives to this temperature.", "The force constants were fitted to the forces in 128 randomly displaced supercells, with Born charges found by perturbation theory with r²SCAN.", "The strongest bonds set the cubic forces' share, which says little of a loosely held atom.", "The carriers' medians are weighted by the heat that each mode carries, and that of the free path needn't be the product of the other two. These medians follow whichever modes still carry the heat, so more scattering can raise them.", "The carriers' speed along a direction is only its part that way, and the figures that name no direction are of the mean.", "Branches are counted from the lowest at each wavevector.", "The phonons' mesh has 990 wavevectors, and a listed mode's share of the heat is that of all its equivalent wavevectors together. The modes nearest Γ also stand for the longer waves that the mesh misses, so their shares, and those of the lowest frequencies, depend on the mesh. The four-phonon rates are sampled at random, so the lifetime and share of a mode that is scattered mostly that way can be far off.", "Tunnelling between branches is in the conductivity, and is left out of the shares of the heat and of the medians.", "Wavevectors q are in the reciprocal axes of the conventional cell. After ≡ comes the shortest equivalent one.", "The vibrations are calculated without spin–orbit coupling, which can shift them with such heavy atoms.", "The remaining notes are on the crystal's structure and ground state.", "With spin–orbit coupling a gap in r²SCAN is usually too narrow, so it needn't be nearer the real one than the gap without."], "caution": "Some of these results are doubtful; see the notes after them.", "values": {"conductivity_W_per_m_K": 1.4, "conductivity_by_axis_W_per_m_K": {"a": 1.4, "b": 0.48, "c": 2.3}, "isotopically_pure_conductivity_W_per_m_K": 1.4, "conductivity_in_100_nm_grains_W_per_m_K": 1.2, "conductivity_by_axis_within_one_100_nm_grain_W_per_m_K": {"a": 1.2, "b": 0.38, "c": 2.0}, "frequency_below_which_heat_is_carried_in_100_nm_grains_cm-1": {"50%": 45, "90%": 325}, "percent_of_heat_by_the_lowest_three_branches_in_100_nm_grains": 56, "lattice_thermal_diffusivity_mm2_per_s": 0.89, "isochoric_heat_capacity_MJ_per_m3_K": 1.57, "heat_carriers": {"median_free_path_nm": 8.3, "median_speed_km_per_s": 1.6, "median_lifetime_ps": 5.5, "percent_of_heat_capacity_that_carries_half_the_heat": 3.4}, "heat_carriers_along_the_best_direction": {"median_speed_km_per_s": 1.6, "median_lifetime_ps": 4.3, "percent_of_heat_capacity_that_carries_half_the_heat": 2.8}, "heat_carriers_along_the_worst_direction": {"median_speed_km_per_s": 1.1, "median_lifetime_ps": 12, "percent_of_heat_capacity_that_carries_half_the_heat": 0.32}, "frequency_below_which_heat_is_carried_cm-1": {"50%": 41, "90%": 321}, "percent_of_heat_by_frequency_cm-1": {"0 to 50": 61, "50 to 100": 14, "100 to 150": 2, "150 to 200": 1, "200 to 250": 3, "250 to 300": 6, "300 to 350": 6, "350 to 400": 2, "over 400": 4}, "percent_of_heat_by_branch": {"1": 20, "2": 22, "3": 20, "4": 2, "5": 1, "6": 2, "7 to 30": 34}, "modes_that_carry_the_most_heat": [{"branch": 3, "at": "q = (1/9, 0, 0)", "equivalent_wavevectors": 2, "frequency_cm-1": 22, "speed_km_per_s": 3.5, "lifetime_ps": 29, "percent_of_heat": 2.0}, {"branch": 3, "at": "q = (1/9, 0, 1/11)", "equivalent_wavevectors": 4, "frequency_cm-1": 27, "speed_km_per_s": 3.2, "lifetime_ps": 18, "percent_of_heat": 1.6}, {"branch": 2, "at": "q = (1/9, 0, 1/11)", "equivalent_wavevectors": 4, "frequency_cm-1": 18, "speed_km_per_s": 2.2, "lifetime_ps": 35, "percent_of_heat": 1.5}, {"branch": 3, "at": "q = (0, 0, 1/11)", "equivalent_wavevectors": 2, "frequency_cm-1": 21, "speed_km_per_s": 3.8, "lifetime_ps": 21, "percent_of_heat": 1.4}, {"branch": 3, "at": "q = (1/9, 1/5, 1/11)", "equivalent_wavevectors": 8, "frequency_cm-1": 29, "speed_km_per_s": 3.0, "lifetime_ps": 10, "percent_of_heat": 1.4}, {"branch": 3, "at": "q = (0, 1/5, 1/11)", "equivalent_wavevectors": 4, "frequency_cm-1": 24, "speed_km_per_s": 3.5, "lifetime_ps": 14, "percent_of_heat": 1.4}, {"branch": 3, "at": "q = (1/9, 1/5, 0)", "equivalent_wavevectors": 4, "frequency_cm-1": 24, "speed_km_per_s": 3.2, "lifetime_ps": 15, "percent_of_heat": 1.4}, {"branch": 2, "at": "q = (1/9, 1/5, 1/11)", "equivalent_wavevectors": 8, "frequency_cm-1": 20, "speed_km_per_s": 2.1, "lifetime_ps": 19, "percent_of_heat": 1.3}], "heat_capacity_weighted_anharmonic_linewidth_percent_of_frequency": 5.3, "cubic_forces_at_classical_thermal_displacements_percent_of_harmonic": 25, "four_phonon_percent_of_heat_carrying_phonons_scattering": 15, "tunnelling_percent_of_conductivity": 11}, "structure": {"cell": {"a": 6.11, "b": 14.274, "c": 5.864}, "sites": [["Ba", "4c", 0, 0.1009, 0.25], ["Bi", "4c", 0, 0.432, 0.25], ["O", "8e", 0.2785, 0, 0], ["I", "4c", 0, 0.7527, 0.25]], "relaxed_in": "r²SCAN", "starting_structure": "a measured one from the Crystallography Open Database"}, "ground_state": {"method": "r²SCAN", "program": "dft", "energy_above_hull_meV_per_atom": 0, "magnetic_order": "none"}, "notes_on_the_results": {"notes": ["The conductivity would be 19% higher without four-phonon scattering, and unchanged in the relaxation-time approximation.", "Our own correction for the longest sound waves, which phono3py's mesh samples poorly, gives 7% of the conductivity.", "The grains' walls are taken to scatter every phonon. The conductivity in grains includes 0.16 W/(m K) of tunnelling, which was calculated again with the walls' scattering added to the modes' widths. The values by axis within one grain include tunnelling.", "Tunnelling isn't calculated again for the mean values without four-phonon scattering and with one isotope of each element, but is held at 0.16 W/(m K).", "By the fitted force constants, the lowest optical mode at Γ is 54 cm⁻¹, moving the atoms mostly along a, with 75% of its kinetic energy on I and 16% on Bi; and the lowest mode of the waves that double the cell, at the zone-boundary point q = (1, 0, 0) ≡ (0, 1, 0), is 25 cm⁻¹, moving the atoms mostly along a, with 55% of its kinetic energy on Bi and 35% on Ba. Under 40 cm⁻¹ the fit can be off by tens of cm⁻¹, and can hide a weak instability. A mode can be low because its atoms are heavy, so these shares needn't show which atom is held most loosely.", "At 600 K its phonons are strongly damped. Heat then also shifts their frequencies, which is left out, and can change the value by a third or more.", "A separate calculation of its harmonic spectrum, by frozen waves, found no imaginary mode at its own wavevectors.", "The remaining notes are on the crystal's structure and ground state.", "Without spin–orbit coupling, a wide gap in r²SCAN of an oxide of Bi is typically within about 10% of the measured edge of absorption."]}, "run_times": {"this_property": ["Drawing of randomly displaced supercells: 2 s on 4 vCPUs (AMD EPYC).", "r²SCAN single point, 108 runs: from 9 s (30 atoms, 4 k-points) to 42 s (50 atoms, 4 k-points) on 4 vCPUs (AMD EPYC), summing to 45 min.", "r²SCAN single point, 24 runs (50 atoms): from 12 s to 19 s (both of those: 6 k-points) on 16 vCPUs (AMD EPYC), summing to 6.2 min.", "r²SCAN DFPT permittivity and Born charges with their ground state (10 atoms, 36 k-points, further k-points of its own for the field's response): 13 s on 16 vCPUs (AMD EPYC).", "phono3py and FourPhonon, phonon Boltzmann transport with three-phonon scattering and randomly sampled four-phonon processes, after a fit of force constants to given forces (10 atoms, 990 three-phonon q-points): 5.9 min on 16 vCPUs (AMD EPYC).", "Together these used 6.3 vCPU-hours."]}}